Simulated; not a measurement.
{"what": "The passage of one Ir atom through monolayer 1T-PtS₂ with no defect.", "series": ["Metals through monolayer 1T-PtS₂ with no defect (the metal changes)", "Ir through openings in monolayer 1T-PtS₂ (the opening changes)", "Ir through sheets with no defect (the sheet changes)"], "method": "Plane-wave PAW DFT in our DFT code, with a smooth cutoff about 570 eV, Gaussian smearing of 0.01 eV, a dipole correction and a search for lower electronic states at each minimum and top. Structures, and every value that names no other method, are from r²SCAN+rVV10 on Γ alone, at its own lattice constant. The values of HSE06+rVV10, rev-vdW-DF2, RPBE are single points at those structures, and not their own minima or saddles. HSE06's rVV10 has our DFT code's own fitted damping. RPBE has no dispersion. Each value under energies includes the change that r²SCAN+rVV10 gave on a Γ-centred 3×3 k-mesh. The periodic cell is neutral, with one guest, and the sheet free-standing, with no substrate, metal film or field. Energies are static, with no zero-point or thermal terms, and with collinear spin and no spin–orbit coupling.", "search": "The learned potential PET-MAD-S 1.6 proposed the structures: it dropped the atom on up to ten spots of each face (or of one, where they're alike) and put it at 16 random places in the sheet, all within 2.4 Å of the cell's middle, and relaxed 1 way through, of which 1 had its minima relaxed in DFT. The minima and tops given here were then relaxed in r²SCAN+rVV10, with every atom free and the cell fixed, the tops by a climbing elastic band. The atom was also dropped on any of the usual sites that those lacked in r²SCAN+rVV10 itself. The path is the lowest over all those hops, which may be joined through copies by symmetry. Hops that looked far lower than the highest weren't climbed. No search was made for a path on which one of the sheet's atoms goes on in the guest's place, so a lower route may exist.", "lab_check": "The barriers are unchecked, as we found no measured one for a metal's passage through a known opening. Against related measurements, mostly on supported sheets or bulk crystals, r²SCAN+rVV10 missed two of our marks. Taking a top under the free atom's energy plus 0.3 eV as passable, it gave 4 of 5 reported outcomes (3 of them inferred with DFT's help), but not the only one that was blocked, Au at bilayer silica. For K on graphene it gave a binding 46% (0.46 eV) stronger, and a height just over 7% lower, than those on graphite, against marks of 25% and 7%. It met our marks on 6 bond lengths in graphene's holes (1.2% off on average; 4 are EXAFS fits of N-doped carbon powders) and on adatoms' sites and magnetism (5 of 6 right, but not Co's site).", "known_errors": "The search can miss a lower path or minimum. A second one, with other random starts and twice the effort, moved 5 of 58 random cases' barriers by over 0.1 eV: one down by 0.4 eV (53%), and four up by 8 to 14%. Another learned potential led DFT to a barrier over 0.1 eV lower in 2 of 27 (by 4 to 5%), and to such a deeper minimum in 1 of 28 (by 7% of its binding). Cells about twice as large moved 10 barriers by 0.05 eV on average (1.5% of their mean, but 45% of the smallest), and their binding energies by up to 7%, though the cases that depend most on the k-mesh weren't among them. In 4 cases VASP, on the same structures, differed by up to 0.02 eV in the barrier (at most 8%) and up to 0.13 eV in the binding energy (29% of that one).", "definitions": "A minimum counts if the guest has pulled none of the sheet's atoms from its place, or else only where no other was found. A landing is the lowest such one that an atom dropped from that side relaxed into, which can lie within the sheet, or at which the proposed paths stopped at over 1.8 Å from the middle on that side, if the way from there has the same top. A barrier is the path's top over that landing, so it leaves out the energy to get away again afterwards. The binding energy is the free atom's and the empty sheet's, less that of the deepest minimum that counts, which needn't lie on the path. A height is over the sheet's middle plane, as that lies about the atom. The solid metal is fcc Ir.", "empty_sheet": {"cell": "Pt16S32", "unstrained_lattice_constant_A": 3.524, "faces_are_alike": true, "widest_straight_channel_radius_to_the_nuclei_A": 1.16, "cell_moment_muB": {"r²SCAN+rVV10": 0.0, "HSE06+rVV10": 0.0, "rev-vdW-DF2": 0.0, "RPBE": 0.0}, "highest_filled_and_lowest_empty_level_from_the_upper_vacuum_eV": {"r²SCAN+rVV10": [-6.82, -4.58], "HSE06+rVV10": [-7.11, -4.36]}}, "free_atom_moment_muB": {"r²SCAN+rVV10": 3.0, "HSE06+rVV10": 3.0, "rev-vdW-DF2": 3.0, "RPBE": 3.0}, "outcome": "A trap lies on the path, out of which the atom has to climb about 2.5 eV in r²SCAN+rVV10, more than the barrier from above. In its deepest minimum the guest has taken the site of one Pt, which it has pushed 2.3 Å away. That minimum still counts, as that atom keeps at least half of its bonds.", "energies": {"barrier_from_above_eV": {"r²SCAN+rVV10": 2.09, "HSE06+rVV10": 2.09, "rev-vdW-DF2": 1.99, "RPBE": 2.09}, "binding_energy_eV": {"r²SCAN+rVV10": 4.7, "HSE06+rVV10": 4.5, "rev-vdW-DF2": 4.92, "RPBE": 3.9}, "top_over_the_free_atom_eV": {"r²SCAN+rVV10": -1.47, "HSE06+rVV10": -1.02, "rev-vdW-DF2": -1.92, "RPBE": -0.8}, "top_over_the_deepest_minimum_eV": {"r²SCAN+rVV10": 3.23, "HSE06+rVV10": 3.49, "rev-vdW-DF2": 3.0, "RPBE": 3.1}, "deepest_minimum_over_the_solid_metal_eV": {"r²SCAN+rVV10": 2.88}, "top_over_the_solid_metal_eV": {"r²SCAN+rVV10": 6.11}}, "agreement": {"barrier_from_above": "The 4 functionals span 0.10 eV (5% of r²SCAN+rVV10's value), and agree on the sign.", "binding_energy": "The 4 functionals span 1.02 eV (22% of r²SCAN+rVV10's value), and agree on the sign.", "top_over_the_free_atom": "The 4 functionals span 1.12 eV (76% of r²SCAN+rVV10's value), and agree on the sign."}, "landing_from_above": {"height_A": 2.2, "nearest_neighbours_A": {"S": [2.16, 2.38, 2.4], "Pt": [2.54]}, "guest_hirshfeld_moment_muB": 0.57, "guest_bader_charge_e": 0.27, "sheet_bonds_opened": ["Pt–S from 2.39 to 3.41 Å"], "largest_move_of_a_sheet_atom_A": 0.7, "cell_moment_muB": {"r²SCAN+rVV10": 1.0, "HSE06+rVV10": 1.0, "rev-vdW-DF2": 1.0, "RPBE": 1.0}, "highest_filled_and_lowest_empty_level_from_the_upper_vacuum_eV": {"r²SCAN+rVV10": [-5.6, -5.14], "HSE06+rVV10": [-5.83, -4.85]}}, "deepest_minimum": {"height_A": -0.16, "nearest_neighbours_A": {"S": [2.29, 2.31, 2.33, 2.41, 2.41], "Pt": [2.53]}, "guest_hirshfeld_moment_muB": 0.33, "guest_bader_charge_e": 0.65, "sheet_bonds_opened": ["Pt–S from 2.39 to 3.06 Å", "Pt–S from 2.39 to 4.09 Å", "Pt–S from 2.39 to 3.65 Å", "Pt–S from 2.39 to 4.49 Å"], "largest_move_of_a_sheet_atom_A": 2.35, "cell_moment_muB": {"r²SCAN+rVV10": 1.0, "HSE06+rVV10": 1.0, "rev-vdW-DF2": 1.0, "RPBE": 1.0}, "highest_filled_and_lowest_empty_level_from_the_upper_vacuum_eV": {"r²SCAN+rVV10": [-6.06, -5.6], "HSE06+rVV10": [-6.41, -5.38]}}, "top_of_the_path": {"height_A": 0.86, "nearest_neighbours_A": {"S": [2.22, 2.26, 2.27, 2.65], "Pt": [2.49, 2.67, 2.76]}, "guest_hirshfeld_moment_muB": 0.09, "guest_bader_charge_e": 0.44, "sheet_bonds_opened": ["Pt–S from 2.39 to 3.52 Å", "Pt–S from 2.39 to 3.70 Å", "Pt–S from 2.39 to 3.80 Å", "Pt–S from 2.39 to 2.98 Å"], "sheet_bonds_made": ["Pt–Pt from 3.52 to 2.76 Å"], "largest_move_of_a_sheet_atom_A": 1.77, "cell_moment_muB": {"r²SCAN+rVV10": 1.0, "HSE06+rVV10": 1.0, "rev-vdW-DF2": 1.0, "RPBE": 1.0}, "highest_filled_and_lowest_empty_level_from_the_upper_vacuum_eV": {"r²SCAN+rVV10": [-5.6, -5.27], "HSE06+rVV10": [-5.9, -5.07]}, "energy_of_bending_the_sheet_alone_eV": 6.31}, "path": {"about": "From above to below, in r²SCAN+rVV10, without the finer mesh. Energies count from the landing from above, and the images' include the smearing's entropy.", "steps": [{"minimum_eV": 0.0, "height_A": 2.2, "nearest_neighbours_A": {"S": [2.16, 2.38, 2.4], "Pt": [2.54]}}, {"hop": "climbed", "top_eV": 1.99, "images_height_A": [2.2, 1.74, 1.45, 0.98, 0.83, 0.82, 0.86, 0.21, -0.15], "images_eV": [0.0, -0.31, 0.34, 0.98, 1.25, 1.38, 1.99, 0.37, -1.07], "images_cell_moment_muB": [1.0, 1.0, 1.0, 1.0, 1.0, 1.0, 1.0, 1.0, 1.0], "its_dips_relaxed": [{"minimum_eV": -0.47, "height_A": 1.71, "nearest_neighbours_A": {"S": [2.08, 2.57, 2.57], "Pt": [2.58, 2.58]}}]}, {"minimum_eV": -1.07, "height_A": -0.15, "nearest_neighbours_A": {"S": [2.26, 2.31, 2.36, 2.38, 2.49], "Pt": [2.63]}}, {"hop": "not climbed, as it looked far lower than the highest"}, {"minimum_eV": -0.17, "height_A": -0.16, "nearest_neighbours_A": {"S": [2.16, 2.35, 2.35], "Pt": [2.55, 2.59, 2.59]}}, {"hop": "not climbed, as it looked far lower than the highest"}, {"minimum_eV": -1.08, "height_A": -0.16, "nearest_neighbours_A": {"S": [2.29, 2.31, 2.33, 2.41, 2.41], "Pt": [2.53]}}, {"hop": "not climbed, as it looked far lower than the highest"}, {"minimum_eV": -0.64, "height_A": -0.75, "nearest_neighbours_A": {"S": [2.25, 2.25, 2.27, 2.46], "Pt": [2.57]}}, {"hop": "not climbed, as it looked far lower than the highest"}, {"minimum_eV": 0.0, "height_A": -2.2, "nearest_neighbours_A": {"S": [2.16, 2.38, 2.4], "Pt": [2.54]}}]}, "structures": {"about": "Cartesian positions in Å, from r²SCAN+rVV10, of the guest and of 24 of the sheet's atoms about its way.", "cell": [[14.094, 0.0, 0.0], [-7.047, 12.206, 0.0], [0.0, 0.0, 16.0]], "empty": ["Pt -0.88 1.53 0.00", "S 0.88 0.51 1.25", "S -0.88 -0.51 -1.25", "Pt -2.64 4.58 0.00", "S -0.88 3.56 1.25", "S -2.64 2.54 -1.25", "Pt 0.88 -1.53 0.00", "S 2.64 -2.54 1.25", "S 0.88 -3.56 -1.25", "Pt 2.64 1.53 0.00", "S 4.40 0.51 1.25", "S 2.64 -0.51 -1.25", "Pt 0.88 4.58 0.00", "S 2.64 3.56 1.25", "S 0.88 2.54 -1.25", "S -0.88 5.59 -1.25", "Pt 4.40 -1.53 0.00", "S 4.40 2.54 -1.25", "S 2.64 5.59 -1.25", "Pt -4.40 1.53 0.00", "S -2.64 0.51 1.25", "S -4.40 -0.51 -1.25", "Pt -2.64 -1.53 0.00", "S -0.88 -2.54 1.25"], "landing_from_above": ["Ir -0.47 1.36 2.15", "Pt -1.05 1.63 -0.31", "S 1.30 0.21 1.73", "S -0.82 -0.54 -1.22", "Pt -2.70 4.60 -0.11", "S -0.96 3.47 1.17", "S -2.81 2.64 -1.52", "Pt 0.91 -1.54 0.09", "S 2.69 -2.62 1.29", "S 0.85 -3.53 -1.25", "Pt 2.65 1.50 0.10", "S 4.47 0.50 1.30", "S 2.65 -0.51 -1.16", "Pt 0.88 4.55 0.03", "S 2.63 3.55 1.31", "S 0.94 2.52 -1.23", "S -0.86 5.59 -1.27", "Pt 4.43 -1.54 0.04", "S 4.37 2.54 -1.23", "S 2.61 5.59 -1.20", "Pt -4.43 1.57 -0.08", "S -2.54 0.60 1.22", "S -4.37 -0.51 -1.24", "Pt -2.61 -1.51 0.05", "S -0.87 -2.55 1.31"], "deepest_minimum": ["Ir -0.77 1.59 -0.16", "Pt -1.69 1.66 2.20", "S 0.96 0.54 1.15", "S -0.90 -0.47 -1.20", "Pt -2.63 4.58 -0.03", "S -0.83 3.60 1.18", "S -2.64 2.51 -1.22", "Pt 0.90 -1.51 -0.05", "S 2.68 -2.54 1.18", "S 0.91 -3.55 -1.30", "Pt 2.71 1.54 -0.12", "S 4.44 0.52 1.15", "S 2.66 -0.51 -1.33", "Pt 0.96 4.60 -0.10", "S 2.71 3.57 1.13", "S 0.94 2.55 -1.33", "S -0.86 5.58 -1.31", "Pt 4.43 -1.53 -0.08", "S 4.47 2.58 -1.39", "S 2.71 5.61 -1.38", "Pt -4.43 1.49 0.06", "S -3.18 0.18 1.67", "S -4.38 -0.52 -1.21", "Pt -2.65 -1.53 0.07", "S -0.83 -2.54 1.24"], "top_of_the_path": ["Ir 0.41 2.38 1.10", "Pt -1.98 1.74 1.37", "S 1.23 0.31 1.48", "S -0.92 -0.65 -1.25", "Pt -2.63 4.66 0.08", "S -1.11 3.93 1.74", "S -2.52 2.47 -0.83", "Pt 0.89 -1.51 -0.01", "S 2.69 -2.56 1.18", "S 0.90 -3.48 -1.36", "Pt 2.76 1.51 -0.04", "S 4.50 0.50 1.18", "S 2.66 -0.50 -1.28", "Pt 1.06 4.64 -0.18", "S 2.75 3.63 1.18", "S 0.83 2.48 -1.08", "S -0.87 5.55 -1.26", "Pt 4.44 -1.53 -0.07", "S 4.43 2.52 -1.40", "S 2.74 5.66 -1.50", "Pt -4.44 1.55 0.14", "S -3.07 -0.08 1.80", "S -4.37 -0.47 -1.16", "Pt -2.67 -1.61 0.04", "S -0.85 -2.61 1.20"]}, "run_times": ["relaxation with r²SCAN+rVV10 in our DFT code (3 atoms): 8 s on 8 vCPUs (AMD EPYC).", "starting structures, relaxed by the learned potential PET-MAD-S 1.6 (48 atoms): 29 s on 4 vCPUs (AMD EPYC).", "r²SCAN+rVV10 relaxations in our DFT code, with searches for lower electronic states, 13 runs (48 to 49 atoms): 41 to 607 s each on 16 vCPUs (AMD EPYC, Intel Xeon).", "a search for resting places and paths, by the learned potential PET-MAD-S 1.6 (49 atoms): 794 s on 8 vCPUs (Intel Xeon).", "r²SCAN+rVV10 climbing elastic band in our DFT code, with a search for lower electronic states at its top (49 atoms): 2,115 s on 16 vCPUs (AMD EPYC).", "single points in our DFT code, with searches for lower electronic states, by r²SCAN+rVV10, rev-vdW-DF2, RPBE, 5 runs (1 to 49 atoms): 139 to 559 s each on 16 vCPUs (AMD EPYC).", "HSE06+rVV10 single point in our DFT code, started from r²SCAN+rVV10's, with searches for lower electronic states, 4 runs (1 to 49 atoms): 23 to 32 s each on one H200.", "single points in our DFT code, with searches for lower electronic states, by r²SCAN+rVV10 (48 atoms): 249 s on 16 vCPUs (AMD EPYC).", "HSE06+rVV10 single point in our DFT code, started from r²SCAN+rVV10's, with searches for lower electronic states (48 atoms): 26 s on one H100.", "r²SCAN+rVV10 relaxation of the solid metal in our DFT code (1 atoms): 9 s on 8 vCPUs (AMD EPYC)."]}